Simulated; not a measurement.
{"formula": "MgNi2In", "space_group": "Fm-3m", "property": "vacancy", "of": {"defect": "Ni vacancy", "charge": 0}, "method": {"name": "r²SCAN supercell, relaxed in a fixed cell", "program": "dft", "known_error": "In 25 pure metals the vacancy's energy was 0.3 eV from the measured one on average and up to 1.1 eV off; no alloy or metallic compound was checked, and of magnetic compounds only two oxides, whose O vacancies were 0.3 and 0.9 eV too high."}, "notes": ["It is in a supercell of 64 atoms that repeats every 10.6 Å.", "In the compound the chemical potential of Ni is at most its element's, and wherever it is lower, the vacancy costs less by as much."], "structure": {"cell": {"a": 6.118}, "sites": [["Mg", "4a", 0, 0, 0], ["Ni", "8c", 0.25, 0.25, 0.25], ["In", "4b", 0.5, 0.5, 0.5]], "relaxed_in": "r²SCAN", "starting_structure": "a calculated one from the Materials Project"}, "values": {"formation_energy_with_its_atom_put_in_its_element_eV": 0.0, "the_same_with_no_atom_moved_eV": 0.16, "element_as": "ferromagnetic fcc Ni (space group Fm-3m)", "change_of_net_moment_muB": 0.0}, "ground_state": {"method": "r²SCAN", "program": "dft", "energy_above_hull_meV_per_atom": 15, "magnetic_order": "none"}, "notes_on_the_results": {"notes": ["Relaxing moves the nearest atoms: 4 Mg by 0.07 Å inwards; 4 In by 0.03 Å inwards; 6 Ni by 0.07 Å outwards.", "A learned potential (PET-OMat) gave DFT its first guess, and found no other low minimum by pushing the atoms around this vacancy."]}, "run_times": {"this_property": ["The learned potential PET-OMat, relaxations of a supercell with a vacancy (63 atoms, 1 defect position): 22 s on 16 vCPUs (Intel Xeon).", "r²SCAN relaxation in a fixed cell, 2 runs (3×3×3 k-mesh, 4 steps): 20 s (64 atoms) and 41 s (63 atoms) on 16 vCPUs (AMD EPYC).", "r²SCAN single point, 4 runs (63 atoms): from 17 s (3×3×3 k-mesh) to 84 s (3×3×3 k-mesh, spin-polarised) on 16 vCPUs (Intel Xeon), summing to 3.9 min.", "r²SCAN single point, 2 runs (4 atoms): 4 s (432 k-points) and 7 s (3,456 k-points) on 4 vCPUs (Intel Xeon).", "Together these used 85 vCPU-minutes.", "Its runs, timed or not, include those on the perfect crystal, but not any shared ones behind its element's energy."]}}